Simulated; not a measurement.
{"formula": "MnO", "space_group": "R-3m", "property": "the elastic constants, and the bulk, shear and Young's moduli", "method": {"name": "small strains, starting from the crystal as relaxed in revTPSS", "program": "VASP 6.6.1", "run_in": "revTPSS", "as_run": ["VASP strained the relaxed crystal, in revTPSS."], "in_general": "The cell is strained slightly along each independent direction, its atoms are relaxed, and the elastic constants are read from the stresses, in the ground state's own method and magnetic order. The moduli are Hill's means for a dense polycrystal at 0 K. They say how a perfect crystal gives at first, and nothing of when it yields or breaks. Our DFT code, VASP or ABINIT gives the forces and stresses, and our own scripts fit the constants to them. Outside our DFT code they also relax the atoms, and they correct VASP's stress for its cutoff."}, "notes": ["VASP strained the relaxed crystal, in revTPSS."], "caution": "Some of these results are doubtful; see the notes after them.", "values": {"bulk_modulus_in_GPa": null, "shear_modulus_in_GPa": null, "Young's_modulus_in_GPa": null}, "structure": {"cell": {"a": 3.162, "c": 7.391}, "sites": [["Mn", "3a", 0, 0, 0], ["O", "3b", 0, 0, 0.5]], "relaxed_in": "revTPSS", "starting_structure": "a measured one from the Crystallography Open Database"}, "notes_on_the_results": {"notes": ["Stiffness: no reliable result. A strained cell lies 1.0 meV per atom lower than it would if its stress were linear in the strain, so the stresses give no reliable elastic constants. That can happen where a strain lets an open shell's orbitals or spins settle into another state, or where the crystal is near an instability.", "A linear fit to the stresses all the same gives, in GPa, C₁₁ = 256, C₁₂ = 139, C₁₃ = 117, C₃₃ = 199, C₄₄ = 43.5, C₁₄ = 3.9 (atoms relaxed under strains of about 1%, x along a and y in the plane of a and b). Hill's mean of those gives a bulk modulus of 160 GPa and a shear modulus of 50.9 GPa. These numbers may be far off, and don't count as results."]}, "run_times": {"this_calculation": ["The learned potential PET-OMat, finite-difference Hessian to precondition DFT's relaxation, 5 runs (4 atoms): 1 s each on 4 vCPUs (AMD EPYC), summing to 5 s.", "VASP, revTPSS relaxation in a fixed cell for the elastic constants, 5 runs (4 atoms, 1,323 k-points, spin-polarised, 1 step): 1.7 to 5.4 min each on 16 vCPUs, summing to 19 min.", "Together these used 5.2 vCPU-hours."]}}